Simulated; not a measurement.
{"step": "Zr(CH3CH(CH2)CH3)F3* → Zr(CH3C(CH2)CH3)F3* + H*", "abbreviations": {"CH3CH(CH2)CH3": "isobutyl, C4H9"}, "face": "D0₂₃-ZrAl₃(110)", "about": "Part of a network of reactions for the thermal atomic layer deposition of ZrAl3 on itself. The slab was cut from the crystal at rev-vdW-DF2's lattice (a = 4.007, c = 17.296 Å), and is 8.6 Å thick, with its lowest 57% of atoms held and Al outermost. In rev-vdW-DF2 it had the lowest surface energy of 26 endings of 5 low-index faces that aren't polar, each in its smallest cell, at chemical potentials midway between those of the film's equilibria with its two neighbouring solids. In rev-vdW-DF2's tests of this slab with Cl, CO and an adatom, a finer k-mesh than the energies' moved an energy of adsorption by up to 0.03 eV (1.9%), a wider cell (where the site was the same) by 0.01 eV (0.7%), and more held layers by 0.05 eV (3.6%), where the percentages are of those energies' mean size. The film is taken to be this form of the crystal, though it may grow in another, or be amorphous.", "method": "Plane-wave PAW DFT in our DFT code. rev-vdW-DF2 made the structures and vibrations, from starts that learned potentials proposed, and r²SCAN+rVV10, optB88-vdW and RPBE are single points on those structures. optB88-vdW is close kin to rev-vdW-DF2, so their agreement shows little, and RPBE has no dispersion, so it binds large fragments too weakly. A star marks what is adsorbed. Each fragment is alone in its cell on a clean face, where a film that grows is crowded and rough. Energies are electronic, with no zero-point energy unless they say so. The slab is Al66Zr18, with its lowest 48 atoms held, in a cell of 1.47 nm² by 27.5 Å, with a dipole correction. Its k-mesh is 2×2 shifted for structures and 3×3 shifted for energies, which are extrapolated from a Gaussian smearing of 0.2 eV. Each energy had a search for lower electronic states. rev-vdW-DF2's also tested for a magnet, and the other methods have spin only where it found one. Wavenumbers are with the slab held still, so by the reduced mass the stretch of a bond to one of its atoms is too low, by up to about half where that atom is much the lighter. Reactants and products are each at their lowest found, and apart, from runs that aren't among those timed here. Atoms count as bonded within 1.22 times the sum of their covalent radii plus 0.1 Å, and hollows of different stacking aren't told apart.", "search": "The learned potential PET-MAD began 18 scans and 40 guesses with the bonds half made, and refined the lowest, which it also tried at 24 other places. Another learned potential climbed from 32 copies of the lowest tops. DFT tried 4 of the lowest paths, and a lower one may exist. Moves between sites and conformers are taken to be faster than the step. One calculator jumped between all these structures, which is the likely cause of any warning on its trajectory's energy.", "known_errors": ["Against 15 barriers of small molecules on Ru, Rh, Ir and NiAl, derived from measurements (three are those of functionals that match molecular beams, one of them RPBE), the mean absolute error was 0.41 eV (46% of the mean size) in rev-vdW-DF2, 0.50 (55%) in r²SCAN+rVV10, 0.35 (39%) in optB88-vdW and 0.16 (18%) in RPBE. On average rev-vdW-DF2 put the 7 from the gas 0.56 eV (77%) too low, the 5 splittings on the surface 0.29 eV (31%) too low and the 3 recombinations 0.28 eV (22%) too high. In rev-vdW-DF2, 29 differences between them of over 0.2 eV (0.87 on average) were 58% off, and 86% had the right sign. So rev-vdW-DF2 missed our pass mark (0.2 eV and 25%, with differences under 50% off and 85% right in sign). RPBE met it. Trends between faces are barely tested. No measured case had a halogen, a precursor or a large ligand, or was on Mo or a silicide.", "In all 26 whole reactions that were checked against tabulated enthalpies (of metal halides, carbonyls and RuO₄), all four methods put the way from the gaseous precursor to the film too far uphill, by a mean 1.6 to 1.9 eV a molecule (47% to 57% of the mean size). Their spread doesn't show this error, and how it's shared among the steps is unknown.", "A random 162 steps were searched again on PET-MAD alone, about three times as hard and from another seed. In rev-vdW-DF2 its top was over 0.1 eV lower (about 14% of a typical barrier) in 24, and that much higher in 11. Only 10 of the lower ones were converged saddles that lead to the products, and those were at most 0.5 eV lower.", "As a test of the program alone, VASP made r²SCAN+rVV10 single points on the same structures for 1099 steps of smaller fragments without spin. Its barriers differed from our DFT code's by a mean 0.004 eV (0.6% of their mean size), and by at most 0.03."], "outcome": "The top is a saddle that was converged on DFT's forces, with a negative curvature along its mode. DFT relaxations from its two sides gave the structures before and after it. Those could stop at 0.05 eV/Å, so either may be a shelf and no true minimum.", "top_above_the_reactants_eV": {"rev-vdW-DF2": 0.39, "r²SCAN+rVV10": 0.41, "optB88-vdW": 0.38, "RPBE": 0.41, "range": "0.03 eV, 8% of their mean size (0.03 eV without RPBE)"}, "reaction_energy_eV": {"rev-vdW-DF2": 0.1, "r²SCAN+rVV10": 0.1, "optB88-vdW": 0.07, "RPBE": 0.13, "range": "0.06 eV, of values near zero (0.03 eV without RPBE)", "signs": "agree"}, "rates": {"about": "By transition-state theory, at kT/h over the highest in free energy of the top and the two sides, with no tunnelling, diffusion or count of equivalent paths. Where two fragments meet, a constant is per site, and is to be multiplied by both coverages. The adsorbate's atoms vibrate harmonically on a rigid slab, with imaginary modes and those under 50 cm⁻¹ raised to that, which understates the entropy of what is loosely bound.", "°C": [200, 300, 400], "forward": {"rev-vdW-DF2_zero_point_change_to_the_top_eV": -0.14, "rev-vdW-DF2_prefactor_over_the_top_at_300_°C_per_s": "1.3e+13", "log10_rate_constant_per_s": {"rev-vdW-DF2": [10.3, 10.9, 11.3], "r²SCAN+rVV10": [10.2, 10.7, 11.2], "optB88-vdW": [10.4, 11.0, 11.3], "RPBE": [10.1, 10.7, 11.1], "range": [0.3, 0.3, 0.2], "range_without_RPBE": [0.2, 0.3, 0.1]}}, "backward": {"rev-vdW-DF2_zero_point_change_to_the_top_eV": 0.04, "rev-vdW-DF2_prefactor_over_the_top_at_300_°C_per_s": "1.2e+13", "log10_rate_constant_per_s": {"rev-vdW-DF2": [9.6, 10.2, 10.7], "r²SCAN+rVV10": [9.4, 10.1, 10.6], "optB88-vdW": [9.4, 10.1, 10.5], "RPBE": [9.6, 10.3, 10.7], "range": [0.2, 0.2, 0.2], "range_without_RPBE": [0.2, 0.1, 0.2]}}}, "in_rev-vdW-DF2": {"apart": {"Zr(CH3CH(CH2)CH3)F3*": "Zr to 4 Al and 1 Zr; C to 1 Al; F to 1 Al (×3)", "Zr(CH3C(CH2)CH3)F3*": "Zr to 4 Al and 1 Zr; C to 1 Al; F to 1 Al (×3)", "H*": "H to 2 Al"}, "along_the_path": {"before": {"eV_against_the_top_on_the_structures_mesh": -0.05, "parting_C5–H6_Å": 1.25, "bonded": "Zr to 4 Al and 1 Zr; F to 1 Al (×3)"}, "top": {"eV_against_the_top_on_the_structures_mesh": 0.0, "parting_C5–H6_Å": 1.5, "bonded": "Zr to 4 Al and 1 Zr; H to 1 Al; F to 1 Al (×3)"}, "after": {"eV_against_the_top_on_the_structures_mesh": -0.2, "parting_C5–H6_Å": 2.36, "bonded": "Zr to 4 Al and 1 Zr; H to 1 Al; F to 1 Al (×3)"}}, "at_the_top": {"bonds_to_the_slab_Å": {"Zr1–Zr(s)": [3.02], "Zr1–Al(s)": [3.03, 3.04, 3.05, 3.06], "H6–Al(s)": [2.01], "F15–Al(s)": [1.9], "F16–Al(s)": [1.91], "F17–Al(s)": [1.87]}, "own_bonds_Å": {"Zr1–C2": 2.35, "Zr1–C5": 2.67, "C2–C5": 1.43, "Zr1–H6": 2.02, "C5–C7": 1.52, "C5–C11": 1.52, "Zr1–F15": 2.15, "Zr1–F16": 2.11, "Zr1–F17": 2.16}, "bader_charge_e": -1.39, "bader_charges_e": {"Zr1": 1.81, "C2": -0.29, "C5": -0.04, "C7": 0.03, "C11": 0.03, "F15": -0.87, "F16": -0.87, "F17": -0.88}, "work_function_eV": {"clean": 4.21, "with_it": 3.86}, "d_band_centre_of_the_bonded_atoms_when_clean_eV": 1.24, "largest_move_of_a_slab_atom_Å": 0.17, "wavenumbers_cm-1": "551i 42 63 86 107 117 128 132 148 171 176 218 226 247 273 291 320 372 375 381 404 411 418 552 664 801 848 859 939 952 1017 1027 1097 1245 1309 1351 1364 1417 1424 1425 1439 1445 1488 2923 2927 2982 2988 3011 3017 3022 3099", "structure_Å": "Zr1 0.00 0.00 1.50; C2 0.75 0.07 3.73; H3 0.37 1.02 4.11; H4 0.35 -0.83 4.19; C5 2.07 0.03 3.19; H6 2.01 -0.08 1.69; C7 2.90 1.30 3.22; H8 3.76 1.24 2.54; H9 3.29 1.43 4.25; H10 2.30 2.19 2.97; C11 2.87 -1.25 3.36; H12 2.24 -2.14 3.26; H13 3.30 -1.26 4.38; H14 3.70 -1.32 2.64; F15 -2.11 0.13 1.85; F16 0.15 -2.10 1.67; F17 -0.16 2.13 1.80; Zr(s) -0.17 0.17 -1.51; Al(s) -0.64 2.62 0.06; Al(s) -2.64 0.59 0.09; Al(s) 2.44 -0.34 -0.26; Al(s) 0.39 -2.51 -0.18"}}, "run_times": ["a search for a fragment's poses with the learned potential PET-MAD (101 atoms): 845 s on 16 vCPUs (Intel Xeon).", "a search for a step's saddles with the learned potential PET-MAD (101 atoms): 1,010 s on 16 vCPUs (Intel Xeon).", "rev-vdW-DF2 search for a saddle and its ends in our DFT code, with the learned potential PET-MAD choosing the steps, 2 runs (101 atoms): 610 to 751 s each on 16 vCPUs (AMD EPYC, Intel Xeon).", "rev-vdW-DF2 relaxation of a slab in our DFT code (84 atoms): 34 s on 16 vCPUs (Intel Xeon).", "rev-vdW-DF2 single point on a slab in our DFT code, with a search for lower electronic states, 3 runs (84 to 101 atoms): 20 to 343 s each on 16 vCPUs (AMD EPYC).", "r²SCAN+rVV10 single point on a slab in our DFT code, with a search for lower electronic states, 2 runs (84 to 101 atoms): 112 to 235 s each on 16 vCPUs (AMD EPYC, Intel Xeon).", "optB88-vdW single point on a slab in our DFT code, with a search for lower electronic states, 2 runs (84 to 101 atoms): 71 to 123 s each on 16 vCPUs (AMD EPYC, Intel Xeon).", "RPBE single point on a slab in our DFT code, with a search for lower electronic states, 2 runs (84 to 101 atoms): 30 to 61 s each on 16 vCPUs (AMD EPYC).", "searches for saddles and their ends with a learned potential, and not DFT (101 atoms): 19 s on one shared H100.", "rev-vdW-DF2 force constants of an adsorbate by finite differences in our DFT code, 3 runs (101 atoms): 464 to 740 s each on 16 vCPUs (AMD EPYC)."]}